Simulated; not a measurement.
{"formula": "Co2NiPt6", "space_group": "Fmmm", "property": "band gap", "method": {"name": "HSE06, without phonons or spin–orbit coupling", "program": "dft", "known_error": "In our tests HSE06 closed several narrow gaps, of up to 0.3 eV, and an optical one of 0.75 eV. A zero can also be false where the real crystal has a lower symmetry."}, "notes": ["The remaining notes are on the crystal's structure and ground state.", "r²SCAN can give a metal moments that are too large, or that the real one lacks, and can choose the wrong order."], "structure": {"cell": {"a": 3.845, "b": 11.311, "c": 11.554}, "sites": [["Co", "8i", 0, 0, 0.3293], ["Ni", "4a", 0, 0, 0], ["Pt", "8h", 0, 0.3435, 0], ["Pt", "16m", 0, 0.1572, 0.1664]], "relaxed_in": "r²SCAN", "starting_structure": "a calculated one from the Alexandria database"}, "values": {"band_gap_eV": 0.0}, "ground_state": {"method": "r²SCAN", "program": "dft", "energy_above_hull_meV_per_atom": 0, "band_gap_eV": 0.0, "band_gap_with_spin_orbit_eV": 0.0, "magnetic_order": "ferromagnetic"}, "notes_on_the_results": {"notes": ["Neither spin has a gap at the Fermi level in HSE06."]}, "run_times": {"this_property": ["HSE06 single point with band energies (9 atoms, 192 k-points, bands at 4 k-points, spin-polarised): 54 s on 16 vCPUs (AMD EPYC).", "HSE06 single point (9 atoms, 192 k-points, spin-polarised): 63 s on 16 vCPUs (AMD EPYC).", "Together these used 31 vCPU-minutes."]}}